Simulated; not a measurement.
{"formula": "SrB2Se6", "space_group": "Cmce", "property": "band gap under pressure", "method": {"name": "r²SCAN+rVV10, from cells of slightly less and more volume with the shape and atoms relaxed, at 0 K", "program": "dft", "known_error": "In our tests of r²SCAN on nine mostly stiff crystals without moments, the gap's dE/d ln V was on average 1.0 eV from the measured one and its dE/dP 7 meV per GPa, though a soft crystal's error per GPa can be many times that."}, "notes": ["The remaining notes are on the crystal's structure and ground state.", "The gap in r²SCAN+rVV10 is typically 20 to 30% too narrow, by our tests."], "caution": "The crystal's structure or ground state is in some doubt; see the notes after the results.", "structure": {"cell": {"a": 12.615, "b": 6.89, "c": 10.098}, "sites": [["Sr", "4a", 0, 0, 0], ["B", "8d", 0.3933, 0, 0], ["Se", "8f", 0, 0.0897, 0.3537], ["Se", "16g", 0.1915, 0.2122, 0.5893]], "relaxed_in": "r²SCAN+rVV10", "starting_structure": "a guess, made by putting other elements into another crystal's structure, and relaxing or resizing it with learned potentials"}, "values": {"gap_slope_with_pressure_meV_per_GPa": -145, "gap_slope_with_log_volume_eV": 3.88, "least_direct_gap_slope_with_log_volume_eV": 1.73, "hydrostatic_bulk_modulus_GPa": 26.7}, "ground_state": {"method": "r²SCAN+rVV10", "program": "dft", "energy_above_hull_meV_per_atom": 21, "band_gap_eV": 1.69, "magnetic_order": "none"}, "notes_on_the_results": {"notes": ["With 2% less and more volume (steps of 0.02 in ln V), and the shape and atoms relaxed, the pressure changes by +0.58 and −0.49 GPa, which is a bulk modulus of 26.7 GPa. Each 1% of volume changes a by −0.02%, b by 0.29% and c by 0.73%.", "The r²SCAN+rVV10 gap changes by −79 meV when squeezed and by +76 meV when stretched, so dE/d ln V is 3.88 eV and dE/dP is −145.0 meV per GPa.", "The least direct gap changes by −37 meV when squeezed and by +32 meV when stretched, so its dE/d ln V is 1.73 eV and its dE/dP is −64.6 meV per GPa.", "The remaining notes are on the crystal's structure and ground state.", "The crystal's strongest bonds, judged by their lengths, formed layers before its relaxation, and now form a three-dimensional network."]}, "run_times": {"this_property": ["r²SCAN+rVV10 relaxation in a fixed cell, 6 runs (18 atoms, 108 k-points): from 7 s (1 step) to 49 s (6 steps) on 16 vCPUs, summing to 3.1 min.", "r²SCAN+rVV10 single point with band energies, 3 runs (18 atoms, 24 k-points, bands at 23 k-points): 11 to 13 s each on 16 vCPUs (Intel Xeon), summing to 36 s.", "Together these used 60 vCPU-minutes."]}}